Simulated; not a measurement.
{"formula": "KLiHfF6", "space_group": "P-31c", "property": "lattice thermal conductivity", "of": {"temperature_K": 600}, "method": {"name": "the phonons' Boltzmann equation with three-phonon, four-phonon and isotope scattering, and wave-like tunnelling between branches, on forces from r²SCAN", "program": "The DFT code, phono3py 4.13 and FourPhonon 1.3, with our own scripts for the force constants", "known_error": "In our tests near 300 K, some in PBEsol, crystals that were too anharmonic for this method or had imaginary modes came out at 0.3 to 4 times the measured value."}, "notes": ["The crystal is taken as perfectly ordered, and any mixing of its elements on one kind of site, as in a solid solution, would usually lower the conductivity, and greatly if their masses differ widely.", "Wavevectors q are in the reciprocal axes of the conventional cell.", "The values leave out spin–orbit coupling.", "The remaining notes are on the crystal's structure and ground state.", "The gap of a halide in r²SCAN is typically 25 to 35% too narrow, by our tests."], "caution": "Some of these results are doubtful; see the notes after them.", "structure": {"cell": {"a": 5.361, "c": 11.434}, "sites": [["K", "2b", 0, 0, 0], ["Li", "2c", "1/3", "2/3", 0.25], ["Hf", "2d", "2/3", "1/3", 0.25], ["F", "12i", 0.0048, 0.3788, 0.6523]], "relaxed_in": "r²SCAN", "starting_structure": "a calculated one from the Alexandria database"}, "values": {"conductivity_W_per_m_K": null}, "ground_state": {"method": "r²SCAN", "program": "dft", "energy_above_hull_meV_per_atom": 31, "magnetic_order": "none"}, "notes_on_the_results": {"notes": ["The conductivity isn't settled, since in displacements as large as thermal motion's at 600 K the cubic forces are 31.6% of the harmonic ones, and we trust force constants of the lattice at rest only up to 30%. The fitted force constants give no imaginary phonon.", "Its phonons' widths are on average 27.9% of their frequencies, counting none as over 100%, where we trust this perturbation theory only up to 8%. Without four-phonon scattering, whose calculated rates are unsure once they are so high, the mean width would be 16.2%. The solution itself came to 0.74 W/(m K), as a mean over directions. That and the figures below may be far off, and count as no values. In our tests, crystals that were too anharmonic mostly came out at 0.4 to 0.9 times their measured conductivities, but CuI at 4 times. The force constants were fitted to the forces in 78 randomly displaced supercells, with Born charges found by perturbation theory with r²SCAN.", "By direction, the solution came to 0.82 W/(m K) in the plane of a and b, and 0.60 along c.", "The heat capacity is 2.51 MJ/(m³ K). In displacements as large as classical thermal motion's, the cubic forces are 32% of the harmonic ones. The strongest bonds set that figure, which says little of a loosely held atom. Over all the modes, most of which carry little heat, the phonons' widths are on average 27.9% of their frequencies, and would be 16.2% without four-phonon scattering. Four-phonon collisions make 31% of the scattering of those that carry the heat.", "Half of the heat is carried by phonons below 34 cm⁻¹, and nine tenths below 120, in a spectrum that reaches 592 and whose widest gap runs from 401 to 468. Half is carried by free paths of over 2.9 nm, in modes that hold 0.77% of the heat capacity. Half is carried by phonons that are faster than 1.8 km/s, and half by those that live longer than 1.6 ps. These medians follow whichever modes still carry the heat, so more scattering can raise them.", "By frequency, in steps of 50 cm⁻¹ from zero, the shares of the heat are 73, 14, 4, 2, 1 and 0%, with 5% above 300. By branch, counted from the lowest at each wavevector, the first 6 carry 17, 23, 26, 6, 7 and 5%, and the other 48 together 16%.", "These are the 8 modes with the largest shares of the heat on this mesh of 405 wavevectors, each with its number of equivalent wavevectors, its frequency, speed and lifetime, and their joint share: branch 3 at q = (1/9, 0, 0), ×6, 29 cm⁻¹, 3.5 km/s, 4.6 ps, 9.0%; branch 2 at q = (1/9, 0, 1/5), ×12, 18 cm⁻¹, 2.2 km/s, 5.0 ps, 6.2%; branch 1 at q = (1/9, 0, 1/5), ×12, 16 cm⁻¹, 1.9 km/s, 5.6 ps, 5.2%; branch 3 at q = (1/9, 0, 1/5), ×12, 34 cm⁻¹, 3.2 km/s, 2.0 ps, 5.2%; branch 2 at q = (1/9, 0, 0), ×6, 19 cm⁻¹, 2.3 km/s, 4.2 ps, 3.5%; branch 3 at q = (0, 0, 1/5), ×2, 17 cm⁻¹, 2.8 km/s, 9.9 ps, 2.9%; branch 1 at q = (1/9, 0, 0), ×6, 11 cm⁻¹, 1.2 km/s, 8.1 ps, 1.9%; branch 2 at q = (1/9, 1/9, 0), ×6, 27 cm⁻¹, 2.1 km/s, 4.1 ps, 1.9%. The modes nearest Γ also stand for the longer waves that the mesh misses, so their shares, and those of the lowest frequencies, depend on the mesh. The four-phonon rates are sampled at random, so the lifetime and share of a mode that is scattered mostly that way can be far off.", "It would be 20% higher without four-phonon scattering, the same with one isotope of each element, and the same by relaxation times. Tunnelling between modes gives 64% of it, or 0.47 W/(m K), which is left out of the shares of the heat above. Our own correction for the longest sound waves, which phono3py's mesh samples poorly, gives 5% of the conductivity. In grains of 100 nm, whose walls scatter every phonon, it is 0.73 W/(m K), or 99% as much. That includes 0.47 W/(m K) of tunnelling, which was calculated again with the walls' scattering added to the modes' widths. Of the heat in those grains, tunnelling aside, half is carried below 34 cm⁻¹ and nine tenths below 129, and the lowest three branches carry 64%. With tunnelling, the conductivity within such a grain is 0.80 W/(m K) along a, 0.80 along b and 0.58 along c. Tunnelling isn't calculated again for the mean values without four-phonon scattering and with one isotope of each element, but is held at 0.47 W/(m K).", "By the fitted force constants, the lowest optical mode at Γ is 38 cm⁻¹, moving the atoms mostly perpendicular to c, with 59% of its kinetic energy on Hf and 39% on F; and the lowest mode of the waves that double the cell, at A, is 26 cm⁻¹, moving the atoms mostly perpendicular to c, with 55% of its kinetic energy on Hf and 36% on F. Under 40 cm⁻¹ the fit can be off by tens of cm⁻¹, and can hide a weak instability. A mode can be low because its atoms are heavy, so these shares needn't show which atom is held most loosely.", "At 600 K its phonons are strongly damped. Heat then also shifts their frequencies, which is left out, and can change the value by a third or more.", "A separate calculation of its harmonic spectrum, by frozen waves, found no imaginary mode at its own wavevectors."]}, "run_times": {"this_property": ["Drawing of randomly displaced supercells: 1 s on 4 vCPUs (AMD EPYC).", "r²SCAN single point, 62 runs: from 9 s (90 atoms, 2 k-points) to 41 s (90 atoms, 6 k-points) on 16 vCPUs (Intel Xeon), summing to 18 min.", "r²SCAN single point, 20 runs: from 16 s (54 atoms, 4 k-points) to 40 s (72 atoms, 3 k-points) on 4 vCPUs (Intel Xeon), summing to 8.7 min.", "r²SCAN DFPT permittivity and Born charges with their ground state (18 atoms, 48 k-points, further k-points of its own for the field's response): 11 s on 16 vCPUs (Intel Xeon).", "phono3py and FourPhonon, phonon Boltzmann transport with three-phonon scattering and randomly sampled four-phonon processes, after a fit of force constants to given forces (18 atoms, 405 three-phonon q-points): 4.2 min on 16 vCPUs (AMD EPYC).", "Together these used 6.5 vCPU-hours."]}}